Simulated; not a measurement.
{"fragment": "CH2CNH", "formula": "C2H3N", "face": "HfN(100)", "about": "Part of a network of reactions for the thermal atomic layer deposition of HfN on itself. The slab was cut from the crystal at rev-vdW-DF2's lattice (a = 4.529 Å), and is 6.9 Å thick, with its lowest 50% of atoms held and Hf and N outermost. In rev-vdW-DF2 it had the lowest surface energy of 6 endings with the film's own formula, of 6 low-index faces that aren't polar, each in its smallest cell. In rev-vdW-DF2's tests of this slab with Cl, CO and an adatom, a finer k-mesh than the energies' moved an energy of adsorption by up to 0.02 eV (1.1%), a wider cell (where the site was the same) by 0.01 eV (0.6%), and more held layers by 0.07 eV (3.0%), where the percentages are of those energies' mean size. Its low work function can bring the program's warning of density in the vacuum, but 7.5 Å more vacuum moved the energies of NH₃, NH₂ and Br by at most 0.001 eV (0.1% of their binding). Vibrations are taken on a rigid slab, so by the reduced mass the stretch of a bond to one of its N, other than H's, can be a quarter or more too low.", "method": "Plane-wave PAW DFT. rev-vdW-DF2 made the structures and vibrations, from starts that learned potentials proposed, and r²SCAN+rVV10, optB88-vdW and RPBE are single points on those structures. optB88-vdW is close kin to rev-vdW-DF2, so their agreement shows little, and RPBE has no dispersion, so it binds large fragments too weakly. A star marks what is adsorbed. Each fragment is alone in its cell on a clean face, where a film that grows is crowded and rough. Energies are electronic, with no zero-point energy unless they say so. The slab is Hf40N40, with its lowest 40 atoms held, in a cell of 1.03 nm² by 25 Å, with a dipole correction. Its k-mesh is 2×2 shifted for structures and 3×3 for energies, which are extrapolated from a Gaussian smearing of 0.2 eV. Each energy had a search for lower electronic states. rev-vdW-DF2's also tested for a magnet, and the other methods have spin only where it found one. Free molecules and solids were relaxed in rev-vdW-DF2 too, in cells and meshes of their own, and each method has one cutoff for them and the slab. Atoms count as bonded within 1.22 times the sum of their covalent radii plus 0.1 Å, and hollows of different stacking aren't told apart. Wavenumbers are with the slab held still, so by the reduced mass the stretch of a bond to one of its atoms is too low, by up to about half where that atom is much the lighter.", "search": "The learned potential PET-MAD relaxed 112 starts, which were made by docking it at random sites. It then tried 64 changes to the lowest. Another learned potential relaxed 144 more starts. DFT relaxed 5 of the proposed structures.", "known_errors": ["Against 9 binding energies of H, O and small molecules on Ru, Rh and Ir, derived from measurements, the mean absolute error was 0.33 eV (29% of the mean size) in rev-vdW-DF2, 0.49 (43%) in r²SCAN+rVV10, 0.33 (29%) in optB88-vdW and 0.29 (25%) in RPBE. In rev-vdW-DF2, all of them were too strong. RPBE's error is mostly that of NH₃ and two alkanes, which it binds too weakly or not at all. In rev-vdW-DF2, 7 differences between them of over 0.2 eV (0.61 on average) were 25% off, and 100% had the right sign. So rev-vdW-DF2 missed our pass mark (0.2 eV and 25%, with differences under 50% off and 85% right in sign). Trends between faces are barely tested. No measured case had a halogen, a precursor or a large ligand, or was on Mo or a compound.", "A random 75 early fragments were searched again, about three times as hard and from another seed. In rev-vdW-DF2 that found a state over 0.1 eV lower (3% of a mean formation energy) in 6 of them, by at most 0.8 eV. The larger ones among them had had about 50 to 65 starts on PET-MAD, where later ones have 112."], "adsorption_energy_eV": {"reaction": "CH2CNH(g) → CH2CNH*", "rev-vdW-DF2": -2.53, "r²SCAN+rVV10": -3.03, "optB88-vdW": -2.71, "RPBE": -1.78, "range": "1.25 eV, 50% of their mean size (0.50 eV without RPBE)", "signs": "agree"}, "formation_energy_eV": {"reaction": "2 CH4(g) + NH3(g) → CH2CNH* + 4 H2(g)", "rev-vdW-DF2": 1.78, "r²SCAN+rVV10": 1.75, "optB88-vdW": 1.52, "RPBE": 2.64, "range": "1.12 eV, 58% of their mean size (0.26 eV without RPBE)", "signs": "agree"}, "desorption": {"about": "Whole, by detailed balance with an ideal gas, assuming that every collision sticks with no barrier, on 15 sites a nm². It may react sooner. The adsorbate's atoms vibrate harmonically on a rigid slab, with imaginary modes and those under 50 cm⁻¹ raised to that, which understates the entropy of what is loosely bound.", "°C": [200, 300, 400], "rev-vdW-DF2_zero_point_change_on_adsorbing_eV": 0.05, "free_energy_of_adsorption_at_10_Pa_eV": {"rev-vdW-DF2": [-1.15, -0.87, -0.59], "r²SCAN+rVV10": [-1.65, -1.37, -1.09], "optB88-vdW": [-1.33, -1.05, -0.77], "RPBE": [-0.41, -0.12, 0.15]}, "log10_rate_constant_per_s": {"rev-vdW-DF2": [-8.1, -3.6, -0.4], "r²SCAN+rVV10": [-13.5, -8.0, -4.2], "optB88-vdW": [-10.1, -5.2, -1.8], "RPBE": [-0.2, 3.0, 5.2], "range": [13.3, 11.0, 9.4], "range_without_RPBE": [5.4, 4.4, 3.8]}}, "in_rev-vdW-DF2": {"bonded": "C to 1 Hf (×2); N to 1 Hf", "bonds_to_the_slab_Å": {"C1–Hf(s)": [2.56], "C4–Hf(s)": [2.34], "N5–Hf(s)": [2.24]}, "own_bonds_Å": {"C1–H2": 1.1, "C1–H3": 1.11, "C1–C4": 1.44, "C4–N5": 1.36, "N5–H6": 1.04}, "bader_charge_e": -1.24, "bader_charges_e": {"C1": -0.36, "H2": -0.01, "H3": -0.04, "C4": 0.12, "N5": -1.24, "H6": 0.29}, "work_function_eV": {"clean": 2.87, "with_it": 3.33}, "d_band_centre_of_the_bonded_atoms_when_clean_eV": 1.44, "largest_move_of_a_slab_atom_Å": 0.29, "wavenumbers_cm-1": "156 174 225 278 370 420 563 638 723 818 981 1075 1264 1284 1400 2877 2993 3180", "poses_and_their_eV_above_it_on_the_structures_mesh": [["C to 1 Hf (×2); N to 1 Hf", 0.0], ["C to 1 Hf; N to 1 Hf", 0.1], ["C to 1 Hf; C to 2 Hf; N to 2 Hf", 0.5]], "structure_Å": "C1 0.00 0.00 2.37; H2 0.33 -1.02 2.63; H3 0.38 0.77 3.07; C4 -1.36 0.12 1.92; N5 -2.10 1.24 2.10; H6 -1.67 1.91 2.77; Hf(s) 1.12 -0.04 0.06; Hf(s) -1.88 -1.10 -0.01; Hf(s) -2.84 1.92 0.09"}, "run_times": ["a search for a fragment's poses with the learned potential PET-MAD (86 atoms): 261 s on 16 vCPUs (Intel Xeon).", "relaxations with a learned potential, and not DFT (86 atoms): 19 s on one shared H100.", "rev-vdW-DF2 relaxation of a slab, 6 runs (80 to 86 atoms): 41 to 512 s each on 16 vCPUs (AMD EPYC, Intel Xeon).", "rev-vdW-DF2 single point on a slab, with a search for lower electronic states, 3 runs (80 to 86 atoms): 50 to 641 s each on 16 vCPUs (AMD EPYC, Intel Xeon).", "r²SCAN+rVV10 single point on a slab, with a search for lower electronic states, 2 runs (80 to 86 atoms): 185 to 369 s each on 16 vCPUs (AMD EPYC, Intel Xeon).", "optB88-vdW single point on a slab, with a search for lower electronic states, 2 runs (80 to 86 atoms): 68 to 94 s each on 16 vCPUs (AMD EPYC).", "RPBE single point on a slab, with a search for lower electronic states, 2 runs (80 to 86 atoms): 60 to 73 s each on 16 vCPUs (AMD EPYC).", "rev-vdW-DF2 force constants of an adsorbate by finite differences in the DFT code (86 atoms): 1,385 s on 16 vCPUs (AMD EPYC)."]}